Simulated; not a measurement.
{"formula": "Na2ZnSi3O8", "space_group": "P2_1", "property": "effective masses", "method": {"name": "r²SCAN without spin–orbit coupling or phonons, as the bare bands' conductivity masses, averaged over each edge's carriers at 300 K", "program": "The DFT code and BoltzTraP2 26.3.1", "known_error": "We have no test on bands as narrow as its holes', whose masses depend strongly on the functional, and whose real carriers often hop as small polarons, while in our tests the electrons' masses of 12 semiconductors were 8% off HSE06's."}, "notes": ["A carrier's mass is the harmonic mean over directions.", "The distance to the next band is the least at one k-point, among the states within 0.1 eV of the edge.", "Values are capped at 50 mₑ. A heavier mass is only rough, and the interpolation's noise can make it far too light.", "The remaining notes are on the crystal's structure and ground state.", "The gap in r²SCAN is typically 20 to 30% too narrow, by our tests."], "values": {"electron_mass_mₑ": 0.49, "electron_masses_by_direction_mₑ": {"along [10−1]": 0.48, "across that direction": 0.49}, "electron_density_of_states_mass_mₑ": 0.48, "effective_density_of_conduction_states_at_300_K_per_cm3": 8.3e+18, "conduction_bottom_at": "Γ", "distance_to_the_next_conduction_band_eV": 2.04, "hole_mass_mₑ": 4.9, "hole_masses_by_direction_mₑ": {"along b": 1.8, "at 19° from c": 26, "at 19° from the normal to the bc plane": "over 50"}, "hole_density_of_states_mass_mₑ": 9.1, "effective_density_of_valence_states_at_300_K_per_cm3": 6.9e+20, "valence_top_at": "Γ", "distance_to_the_next_valence_band_eV": 0.04}, "structure": {"cell": {"a": 6.39, "b": 8.585, "c": 6.645, "beta": 103.78}, "sites": [["Na", "2a", 0.0895, 0, 0.4703], ["Na", "2a", 0.3309, 0.4392, 0.2181], ["Zn", "2a", 0.4662, 0.6284, 0.6056], ["Si", "2a", 0.0898, 0.1351, 0.9877], ["Si", "2a", 0.2528, 0.8174, 0.8956], ["Si", "2a", 0.3512, 0.3004, 0.7329], ["O", "2a", 0.0788, 0.9603, 0.8857], ["O", "2a", 0.1311, 0.2592, 0.8143], ["O", "2a", 0.1579, 0.6646, 0.9921], ["O", "2a", 0.2499, 0.1509, 0.2082], ["O", "2a", 0.2852, 0.7932, 0.6677], ["O", "2a", 0.2918, 0.4407, 0.5695], ["O", "2a", 0.4348, 0.1433, 0.6493], ["O", "2a", 0.4785, 0.8652, 0.0553]], "relaxed_in": "r²SCAN", "starting_structure": "a measured one from the Crystallography Open Database"}, "ground_state": {"method": "r²SCAN", "program": "dft", "energy_above_hull_meV_per_atom": 0, "magnetic_order": "none"}, "notes_on_the_results": {"notes": ["Holes, whose edge lies at Γ: 1.77 mₑ along b, 25.9 at 19° from c and 200 at 19° from the normal to the bc plane, with a harmonic mean of 4.94. Their density-of-states mass, with all bands and valleys, is 9.10 mₑ. At the edge's own wavevector, the next band lies 0.14 eV lower. Among the states within 0.1 eV of the edge, that vertical distance falls to about 0.04 eV."]}, "run_times": {"this_property": ["r²SCAN single point with band energies, 5 runs (28 atoms, 36 k-points): from 16 s (bands at 50 k-points) to 52 s (bands at 320 k-points) on 16 vCPUs (AMD EPYC), summing to 3.5 min.", "r²SCAN single point with band energies, 2 runs (28 atoms, 36 k-points): 21 s (bands at 1 k-point) and 24 s (bands at 5 k-points) on 4 vCPUs (AMD EPYC).", "BoltzTraP2, band interpolation and Boltzmann transport (28 atoms, 7 bands, 561 irreducible k-points): 20 s on 4 vCPUs (AMD EPYC).", "Together these used 61 vCPU-minutes."]}}